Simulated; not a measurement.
{"film": "TiSi2", "face": "C49-TiSi₂(021)", "precursor": "TiBr4", "co_reactants": ["SiCl4", "H2"], "about": "A calculated cycle of thermal atomic layer deposition (ALD), in growth on one face of the film itself, so it says nothing of nucleation on another material. Its values are calculated, and use a measurement only where they say so. The precursor and the process may never have been tried, and volatility wasn't calculated. * marks an adsorbed species, (g) a gas and (s) a solid. Formulas show which atoms are joined, and no multiple bonds.", "caveat": "In rev-vdW-DF2's tests of this slab with Cl, CO and an adatom, a finer k-mesh than the energies' moved an energy of adsorption by up to 0.010 eV (0.7%), a wider cell (where the site was the same) by 0.01 eV (0.8%), and more held layers by 0.04 eV (3.3%), where the percentages are of those energies' mean size. By rev-vdW-DF2's static energies this ending would take up more Si even at the film's Si-poor limit, so a lone fragment here binds to a face that would probably be partly covered. The solid TiSi2 of a cycle's reactions is the usual form, against which this one's static energy is -0.015 eV an atom in rev-vdW-DF2. The film is taken to be this form of the crystal, though it may grow in another, or be amorphous.", "series": ["Thermal ALD on C49-TiSi₂(021) with SiCl4 and then H2, in which the metal's precursor changes", "Thermal ALD on C49-TiSi₂(021) from TiBr4, in which the co-reactant changes", "Thermal ALD from TiBr4 and SiCl4 and then H2, in which the film or its face changes"], "conditions": "TiBr4 at 10 Pa for 2 s, then SiCl4 at 100 Pa for 10 s, then H2 at 100 Pa for 10 s, each followed by 5 s in vacuum.", "method": {"slab": "The slab was cut from the crystal at rev-vdW-DF2's lattice (a = 3.537, b = 13.585, c = 3.572 Å), and is 8.6 Å thick, with its lowest 56% of atoms held and Si outermost. In rev-vdW-DF2 it had the lowest surface energy, by only 0.1%, of 34 endings of 9 low-index faces that aren't polar, each in its smallest cell, at chemical potentials midway between those of the film's equilibria with its two neighbouring solids.", "dft": "Plane-wave PAW DFT in our DFT code. Each adsorbed fragment and each step was calculated alone on a slab about 11 to 14 Å wide. Learned potentials proposed poses and paths, and rev-vdW-DF2 gave the structures and the adsorbates' harmonic vibrations. r²SCAN+rVV10, optB88-vdW and RPBE are single points on those. optB88-vdW is close kin to rev-vdW-DF2, so their agreement shows little. RPBE has no dispersion, and can leave a molecule unbound on those structures, which acts as a false barrier to its landing, so its kinetics means little for bulky precursors.", "network": "The steps were listed by rule: the loss of each ligand, the scissions of small fragments, chosen transfers of H and of ligands, and the ways to volatile products. A step outside that list may be faster. A metal complex or silane that any of our cycles doses is taken only in the pose in which it lands, even where a step makes it on the face. Some have a form that is lower by 0.2 to about 2 eV, so such a step can be far too slow.", "rates": "Harmonic transition-state theory, on the adsorbates' own modes less a saddle's lowest, with those under 50 cm⁻¹ raised to that, and ideal gases with their full entropy. There's no tunnelling, and equivalent paths count once. Diffusion and a molecule's landing in its adsorbed state are assumed to have no barrier. An atom joins or leaves a solid, with no barrier, as a bare adatom. On a flat face a lone one usually lies well above the solid, so the last ligand may leave more easily at a real step or island. A metal atom can also do so with one of the face's O, as at a kink, and in a further run with one halogen. Either can give etching, which may or may not be real. Where DFT's layers of a compound film's own elements, or of Al or Zn, gather into islands, atoms also pass straight between those and the solids, which can speed etching as well as growth, though a step's values are a lone adatom's. Other atoms first have to leave theirs.", "simulation": "Our own mean-field rate equations, with 15 sites a nm² and nothing fitted to measurements, ran from the clean face for up to 100 cycles. Residues can go on building up for thousands, so even a growth that isn't marked as still changing may later fall, or stop. By-products never return, one with a metal, Si or B but no C or H leaves no faster than its vapour pressure in that functional allows (where it isn't also a reactant, and the calculated solids and 100 Pa of O2 can make it up; RPBE's is often many powers of ten above the others', and can give false etching), and the face keeps its structure. In a cycle, residues stay on top and block the face, and a solid that their chemical potentials favour is only noted. The precursor was also run by itself, on the steps that all its cycles on this face share, and once more with its metal's carbides, nitrides, oxides and phosphides free to grow and one atomic layer of the film within reach. Any carbon of its own can also become graphite, with no barrier, in a third such run, and in no other. In those three its own O, and its N except on a nitride, are crowded as its other fragments are. No other solid has a surface of its own, so the model can miss the growth of an oxide that ends a real window. The cycles ended sooner only where they repeated exactly, or were very slow to integrate. Any others are marked as still changing if their deposit varied by over 5% plus 0.005 atoms a nm² in the last 30, unless they swing. A swing's mean can depend on the time steps. The metal and each calculated compound of the film's two elements can grow, with no barrier to nucleation or to mixing, though a bare metal atom reaches a compound only through its pure solid, and one atomic layer of the earlier film can react in each cycle, or in the whole of a reactant's run by itself. Many windows rest on that depth. Si or B that nothing takes up stays adsorbed, so its dose limits itself by assumption. Bare foreign adatoms that are under 1e-20 a site name no solid, unless the face also holds islands of them, or bare carbon chains.", "crowding": "A fragment's binding weakens as in DFT's layers of it, or of one with the same two or more atoms other than H, and steeply beyond the densest, which a small cell can make too sharp for a large ligand. Any other, and NH3, is raised by the layer's spreading pressure times its van der Waals footprint, and if it's volatile by at most its binding. Any attraction in DFT's layers is left out, unless single atoms gather into islands. A gas with a calculated vapour pressure counts as volatile above 1e-4 Pa, a sharp switch that can itself start or stop the growth. Only this cycle's own layers lend their curves, so another cycle on this face may crowd the same fragment differently. A molecule that may lie on top of the layer takes almost no room, so one that evaporates slowly can pile up past a layer. A metal complex's saddle is raised as its reactants are, and any other by the mean of its two sides. There are no hydrogen bonds between unlike species, so NH3 and H2O are hindered too much. In 5678 of our rev-vdW-DF2 calculations of a fragment or a saddle in a layer of another, made after this rule was chosen, the mean rise was 0.52 eV, and 0.80 eV by this rule, whose mean error was 0.50 eV (77% of the rises' mean size). 40% of those layers were of O, CO, Cl or F, and 75% on pure metals. A full layer can jam, since a step's products need their whole size in it, which can give a false lack of growth. Growth can be very sensitive to those sizes: making one residue 7% smaller cut one cycle's a hundredfold, and giving fragments that differ only in H their own sizes, in place of one, moved some onsets by over 200 K, in several functionals alike. The model also assumes that H crowds only H, that bare metal atoms crowd only each other, that a co-reactant's own O, N, halogen, Si, B, Al or Zn species crowd only each other (but for O beside a halide or oxide precursor), and that all the rest crowd each other. In DFT's layers those groups do crowd each other. The assumption stands in for a real layer's defects and for reactions on top of it, so the groups' amounts can add up to more than a real face holds. One further run has a single group."}, "checks_against_measurements": ["This model missed our pass mark against published processes (70% of each outcome right, and temperatures within 50 K, better than guessing their median and 75% in order). So did an earlier version, whose cases guided its changes. It ran at its own doses, on flat faces, and is fitted to no case, but wasn't built blind to any. Growth counted, self-limited or not, at any temperature that the paper tried, unless one foreign solid stayed favoured. The figures are rev-vdW-DF2's. Its new cases are too few for a pass. Of 6 processes that grew the metal, it grew it in 3, but all of those are just old cases with one more dose. In 6 that grew an oxide or a nitride, it grew no metal, but nothing else either. For 7 precursors, its temperatures of decomposition were a mean 219 K from the published ones (42% of the absolute temperature; +162 K with its sign), or 120 K (23%; +40 K) if their carbon can become graphite, against 85 K for guessing their median. Many of the published ones are only upper bounds, and one is disputed. On the old cases, which are no test of the changes, it grew the metal in 19 of the 24 that did (RPBE in 4, and rev-vdW-DF2 in 2 if every adsorbate crowds every other), and wrongly in 3 of the 11 that didn't. It was off by 78 K (16%; +58 K) in 18 lowest reported temperatures of growth, against 47 K for guessing, and by 267 K (50%; +255 K) in 8 of decomposition, or 126 K (24%; +37 K) with graphite, against 86 K. Temperatures outside 50 to 650 °C count as those ends, and without graphite 9 of the 15 precursors didn't decompose below 650 °C. Most of the processes that grew the metal burn the ligands of Ru, Rh or Ir, and none confirms the model's growth from a chloride, or of a silicide or an aluminide.", "The model also missed our pass mark on published processes for Co, Cu, Ni, Pt, W and four nitrides, with no silicide or aluminide among them. They were listed beforehand, but the model was then changed after runs on closely related cycles, and a few weren't calculated. In rev-vdW-DF2 it grew the metal in 13 of 15 that did (7 if every adsorbate crowds every other, and 4 in RPBE), though two of those were only a Cu precursor's own decomposition. The count stayed at 13 until more of nitrogen's steps were added, which made it 14, but that came after these results had been seen, so the gain is no test. It grew the metal in just 2 of 12 more that had been set aside as poorer tests. It grew a conducting nitride in 2 of 10 that did, and only from 450 °C. Of 28 that gave an oxide, another nitride or nothing, it wrongly grew the conductor in 11 (4 with that crowding), and nothing in 14. With O₂ or O₃ as the only co-reactant, all 12 processes of Co, Cu, Ni and W really gave oxides, but it gave the metal in 7. It was off by a mean 122 K (23% of the absolute temperature; +89 K with its sign) in 11 lowest reported temperatures of growth, most of all on the nitrides, against 79 K for guessing their median. In 11 temperatures of decomposition, many only bounds and none on Cu or Ni, it was off by 264 K (51%; +264 K), or 135 K (26%; +84 K) with graphite, against 66 K. Those figures count as 650 °C the 2 that didn't grow below that, and the 7 that didn't decompose (1 with graphite).", "Against the tabulated enthalpies of 26 whole reactions of 12 precursors (halides, carbonyls and RuO₄), for each molecule of precursor, the mean absolute error was 1.57 eV (47% of the mean size) in rev-vdW-DF2, 1.59 (47%) in r²SCAN+rVV10, 1.94 (57%) in optB88-vdW and 1.76 (52%) in RPBE. Every one was too far uphill in every method, so the methods' spread doesn't show this error. VASP repeated three of them in all but RPBE, and was a further 0.05 to 0.36 eV uphill (2% to 13% of the error). In rev-vdW-DF2, 93 differences between them of over 0.3 eV (5.1 on average) were 15% off, and 95% had the right sign. So rev-vdW-DF2 missed our pass mark (0.5 eV and 15%). For 3 that burn two precursors' ligands, the mean absolute error was 5.53 eV (8.9% of the mean size) in rev-vdW-DF2, 4.46 (7.1%) in r²SCAN+rVV10, 5.67 (9.1%) in optB88-vdW and 4.88 (7.8%) in RPBE. So rev-vdW-DF2 missed our pass mark (the same).", "Against 15 barriers of small molecules on Ru, Rh, Ir and NiAl, derived from measurements (three are those of functionals that match molecular beams, one of them RPBE), the mean absolute error was 0.41 eV (46% of the mean size) in rev-vdW-DF2, 0.50 (55%) in r²SCAN+rVV10, 0.35 (39%) in optB88-vdW and 0.16 (18%) in RPBE. On average rev-vdW-DF2 put the 7 from the gas 0.56 eV (77%) too low, the 5 splittings on the surface 0.29 eV (31%) too low and the 3 recombinations 0.28 eV (22%) too high. In rev-vdW-DF2, 29 differences between them of over 0.2 eV (0.87 on average) were 58% off, and 86% had the right sign. So rev-vdW-DF2 missed our pass mark (0.2 eV and 25%, with differences under 50% off and 85% right in sign). RPBE met it. Trends between faces are barely tested. No measured case had a halogen, a precursor or a large ligand, or was on Mo or a silicide.", "Against 9 binding energies of H, O and small molecules on Ru, Rh and Ir, derived from measurements, the mean absolute error was 0.33 eV (29% of the mean size) in rev-vdW-DF2, 0.49 (43%) in r²SCAN+rVV10, 0.33 (29%) in optB88-vdW and 0.29 (25%) in RPBE. In rev-vdW-DF2, all of them were too strong. RPBE's error is mostly that of NH₃ and two alkanes, which it binds too weakly or not at all. In rev-vdW-DF2, 7 differences between them of over 0.2 eV (0.61 on average) were 25% off, and 100% had the right sign. So rev-vdW-DF2 missed our pass mark (0.2 eV and 25%, with differences under 50% off and 85% right in sign). Trends between faces are barely tested. No measured case had a halogen, a precursor or a large ligand, or was on Mo or a compound."], "this_network": {"fragments": 48, "steps": {"with a saddle": 57, "with no saddle on their lowest proposed path": 5, "with an estimated top": 5, "dropped, since a fragment of theirs falls apart by itself": 2}, "layers": 8}, "how_steps_are_given": "Each functional's list is the reaction energy and the barrier (electronic, in eV), and log10 of the rate constant per second at 200, 300 and 400 °C. All are for the bare face, and count from reactants that lie apart, so crowding changes them. A rate is the constant times each reactant's coverage, and a landing's is for one site at its dose's pressure. The bonds and the prefactor are rev-vdW-DF2's, and the prefactor goes with the electronic barrier at 300 °C. The lists of fastest steps rank only scissions, chosen transfers and desorption, and not additions or most other reverse steps, which may be faster.", "cycle": {"simulation": "rev-vdW-DF2's at 400 °C", "outcome": "no growth of TiSi2", "route": "A closed route for one unit of film, which doesn't run at any useful rate. It's pieced together from the commonest steps in any of that simulation's cycles, with a preference for taking up a co-reactant and for ordinary by-products.", "net": {"reaction": "TiBr4(g) + 2 SiCl4(g) + 6 H2(g) → TiSi2(s) + 4 HBr(g) + 8 HCl(g)", "electronic energy, and free energy at 200, 300 and 400 °C with each gas at 1 bar, in eV": {"rev-vdW-DF2": [9.12, 6.78, 6.3, 5.83], "r²SCAN+rVV10": [9.78, 7.44, 6.96, 6.49], "optB88-vdW": [9.98, 7.65, 7.17, 6.7], "RPBE": [8.69, 6.36, 5.88, 5.4]}, "agreement": "The functionals agree on the sign at 300 °C, where they differ by up to 1.29 eV, or 20% of its mean size.", "by_other_methods": {"about": "Enthalpy at 298 K, partly from measurement. The gases and the solid's free atoms are in each method, in Gaussians, with rev-vdW-DF2's vibrations. The atoms condense by their elements' measured enthalpies of sublimation (CRC Handbook, 2000), and a compound forms from its elements in rev-vdW-DF2. It has no spin–orbit coupling, whose lowering of a heavy atom would put deposition further downhill. No rate or simulation uses it. Against the tabulated enthalpies of 12 reductions of gaseous halides and oxides by H₂, the mean absolute error was 0.46 eV (20% of the mean size) in ωB97M-V, 0.55 (23%) in ωB97M(2) and 0.35 (15%) in CCSD(T). So ωB97M-V missed our pass mark (0.5 eV and 15%). On the 26 reactions by which the slabs' methods were checked, the mean absolute error was 0.72 eV (21% of the mean size) in ωB97M-V, 0.85 (25%) in ωB97M(2) and 0.32 (9.4%) in CCSD(T). On the 3 that burn ligands, the mean absolute error was 1.68 eV (2.7% of the mean size) in ωB97M-V, 1.68 (2.7%) in ωB97M(2) and 0.32 (2.1%) in CCSD(T) (on the 1 that gave a value). No scored case had Rh or Ir.", "enthalpy_at_25_°C_eV": {"CCSD(T)": 8.39, "ωB97M-V": 8.03, "ωB97M(2)": 8.59}}}, "doses": [{"dose": "TiBr4", "sum": "TiSi2(s) + TiBr4(g) → 2 TiSi(s) + 4 Br*", "steps": [{"step": "TiBr4(g) → TiBr4*", "rev-vdW-DF2": [-0.54, 0.0, 3.6, 3.6, 3.5], "r²SCAN+rVV10": [-0.53, 0.0, 3.6, 3.6, 3.5], "optB88-vdW": [-0.66, 0.0, 3.6, 3.6, 3.5], "RPBE": [0.25, 0.25, -3.3, -2.5, -2.0]}, {"step": "TiBr4* → TiBr3* + Br*", "note": "Its top is the highest of several saddles.", "rev-vdW-DF2": [-1.57, 0.06, 11.7, 11.8, 11.9], "r²SCAN+rVV10": [-1.75, 0.05, 11.8, 11.9, 11.9], "optB88-vdW": [-1.42, 0.07, 11.6, 11.8, 11.8], "RPBE": [-0.56, 0.31, 9.1, 9.6, 10.0], "bonds_at_the_saddle": "Ti–Br 2.37 Å", "log10_prefactor": 12.3}, {"step": "TiBr3* → TiBr2* + Br*", "rev-vdW-DF2": [-0.2, 0.49, 7.9, 8.8, 9.4], "r²SCAN+rVV10": [-0.24, 0.59, 6.8, 7.9, 8.7], "optB88-vdW": [-0.06, 0.59, 6.9, 8.0, 8.7], "RPBE": [-0.42, 0.17, 11.4, 11.7, 11.9], "bonds_at_the_saddle": "Ti–Br 3.22 Å", "log10_prefactor": 13.1}, {"step": "TiBr2* → TiBr* + Br*", "rev-vdW-DF2": [-0.33, 0.28, 9.4, 9.9, 10.3], "r²SCAN+rVV10": [-0.36, 0.19, 10.4, 10.8, 11.0], "optB88-vdW": [-0.31, 0.25, 9.8, 10.2, 10.5], "RPBE": [-0.35, 0.02, 12.2, 12.2, 12.2], "bonds_at_the_saddle": "Ti–Br 3.42 Å", "log10_prefactor": 12.4}, {"step": "TiBr* → Ti* + Br*", "rev-vdW-DF2": [0.62, 1.03, 1.2, 3.1, 4.5], "r²SCAN+rVV10": [0.61, 1.15, -0.1, 2.0, 3.5], "optB88-vdW": [0.7, 1.04, 1.1, 3.1, 4.4], "RPBE": [0.83, 1.34, -2.1, 0.3, 2.1], "bonds_at_the_saddle": "Ti–Br 2.99 Å", "log10_prefactor": 12.2}, {"step": "Ti* → Ti(s)", "reaction_energy_eV": {"rev-vdW-DF2": 0.47, "r²SCAN+rVV10": 0.6, "optB88-vdW": 0.43, "RPBE": 0.49}}, {"step": "TiSi2(s) → TiSi(s) + Si*", "reaction_energy_eV": {"rev-vdW-DF2": 0.1, "r²SCAN+rVV10": 0.0, "optB88-vdW": -0.03, "RPBE": 0.07}}, {"step": "Ti(s) + Si* → TiSi(s)", "reaction_energy_eV": {"rev-vdW-DF2": -1.53, "r²SCAN+rVV10": -1.63, "optB88-vdW": -1.45, "RPBE": -1.49}}]}, {"dose": "SiCl4", "sum": "2 TiSi(s) + 2 SiCl4(g) → 2 TiSi2(s) + 8 Cl*", "steps": [{"step": "SiCl4(g) → SiCl4*", "times": "2", "rev-vdW-DF2": [-0.35, 0.0, 4.8, 4.8, 4.6], "r²SCAN+rVV10": [-0.36, 0.0, 4.8, 4.8, 4.6], "optB88-vdW": [-0.46, 0.0, 4.8, 4.8, 4.7], "RPBE": [0.19, 0.19, -0.5, 0.0, 0.5]}, {"step": "SiCl4* → SiCl3* + Cl*", "times": "2", "note": "Its top is the highest of several saddles.", "rev-vdW-DF2": [-1.21, 0.52, 6.8, 7.8, 8.4], "r²SCAN+rVV10": [-1.3, 0.63, 5.7, 6.8, 7.6], "optB88-vdW": [-1.15, 0.56, 6.4, 7.5, 8.2], "RPBE": [-0.62, 0.99, 1.8, 3.6, 4.9], "bonds_at_the_saddle": "Cl–Si 2.14 Å", "log10_prefactor": 12.4}, {"step": "SiCl3* → SiCl2* + Cl*", "times": "2", "rev-vdW-DF2": [-0.6, 0.35, 8.8, 9.5, 9.9], "r²SCAN+rVV10": [-0.65, 0.55, 6.8, 7.8, 8.5], "optB88-vdW": [-0.5, 0.42, 8.1, 8.8, 9.4], "RPBE": [-0.47, 0.42, 8.1, 8.9, 9.4], "bonds_at_the_saddle": "Cl–Si 2.39 Å", "log10_prefactor": 12.6}, {"step": "SiCl2* → SiCl* + Cl*", "times": "2", "rev-vdW-DF2": [-0.72, 0.4, 8.2, 9.0, 9.5], "r²SCAN+rVV10": [-0.73, 0.6, 6.2, 7.3, 8.0], "optB88-vdW": [-0.6, 0.45, 7.7, 8.5, 9.1], "RPBE": [-0.56, 0.66, 5.4, 6.7, 7.5], "bonds_at_the_saddle": "Si–Cl 2.38 Å", "log10_prefactor": 12.5}, {"step": "SiCl* → Cl* + Si*", "times": "2", "rev-vdW-DF2": [-0.18, 0.71, 5.0, 6.3, 7.2], "r²SCAN+rVV10": [-0.22, 0.82, 3.9, 5.4, 6.4], "optB88-vdW": [-0.23, 0.74, 4.7, 6.0, 7.0], "RPBE": [0.05, 0.78, 4.3, 5.7, 6.7], "bonds_at_the_saddle": "Si–Cl 2.57 Å", "log10_prefactor": 12.6}, {"step": "TiSi(s) + Si* → TiSi2(s)", "times": "2", "reaction_energy_eV": {"rev-vdW-DF2": -0.1, "r²SCAN+rVV10": 0.0, "optB88-vdW": 0.03, "RPBE": -0.07}}]}, {"dose": "H2", "sum": "6 H2(g) + 4 Br* + 8 Cl* → 4 HBr(g) + 8 HCl(g)", "steps": [{"step": "H2(g) → H2*", "times": "6", "rev-vdW-DF2": [-0.05, 0.0, 5.8, 5.7, 5.7], "r²SCAN+rVV10": [-0.04, 0.0, 5.8, 5.7, 5.7], "optB88-vdW": [-0.06, 0.0, 5.8, 5.7, 5.7], "RPBE": [0.01, 0.01, 5.8, 5.7, 5.7]}, {"step": "H2* → 2 H*", "times": "6", "note": "Its top is the highest of several saddles.", "rev-vdW-DF2": [-0.77, 0.18, 8.2, 8.5, 8.7], "r²SCAN+rVV10": [-0.99, 0.16, 8.4, 8.7, 8.9], "optB88-vdW": [-0.72, 0.2, 8.0, 8.4, 8.6], "RPBE": [-0.57, 0.27, 7.2, 7.7, 8.1], "bonds_at_the_saddle": "H–H 0.77 Å", "log10_prefactor": 10.1}, {"step": "Br* + H* → HBr*", "times": "4", "rev-vdW-DF2": [1.75, 1.78, -5.2, -2.0, 0.3], "r²SCAN+rVV10": [1.96, 1.97, -7.3, -3.7, -1.2], "optB88-vdW": [1.71, 1.75, -4.9, -1.7, 0.5], "RPBE": [1.42, 1.51, -2.3, 0.4, 2.3], "bonds_at_the_saddle": "Br–H 1.61 Å", "log10_prefactor": 13.7}, {"step": "HBr* → HBr(g)", "times": "4", "rev-vdW-DF2": [0.27, 0.27, 11.9, 12.3, 12.6], "r²SCAN+rVV10": [0.27, 0.27, 11.9, 12.3, 12.6], "optB88-vdW": [0.3, 0.3, 11.6, 12.0, 12.3], "RPBE": [-0.01, 0.0, 13.0, 13.1, 13.1], "log10_prefactor": 14.7}, {"step": "Cl* + H* → HCl*", "times": "8", "rev-vdW-DF2": [1.66, 1.71, -4.5, -1.3, 0.9], "r²SCAN+rVV10": [1.87, 1.92, -6.7, -3.1, -0.7], "optB88-vdW": [1.63, 1.7, -4.3, -1.2, 1.0], "RPBE": [1.31, 1.49, -2.0, 0.7, 2.6], "bonds_at_the_saddle": "Cl–H 1.43 Å", "log10_prefactor": 13.7}, {"step": "HCl* → HCl(g)", "times": "8", "rev-vdW-DF2": [0.25, 0.25, 11.9, 12.2, 12.4], "r²SCAN+rVV10": [0.24, 0.24, 11.9, 12.2, 12.4], "optB88-vdW": [0.28, 0.28, 11.5, 11.9, 12.2], "RPBE": [0.01, 0.01, 13.0, 13.1, 13.1], "log10_prefactor": 14.4}]}]}, "competing_reactions": {"fastest_steps_of_each_reactant_and_ligand": {"TiBr4*": [{"step": "TiBr4* + SiCl3* → TiBr3* + SiBrCl3*", "note": "Its top isn't a converged saddle, but is held where a learned potential's was. In DFT further bonds parted beyond its top.", "rev-vdW-DF2": [-0.23, 0.0, 12.5, 12.4, 12.4], "r²SCAN+rVV10": [-0.31, 0.0, 12.7, 12.6, 12.5], "optB88-vdW": [-0.14, 0.0, 12.8, 12.7, 12.6], "RPBE": [0.2, 0.2, 9.6, 10.0, 10.4], "log10_prefactor": 12.4}, {"step": "TiBr4* → TiBr4(g)", "rev-vdW-DF2": [0.54, 0.54, 11.5, 12.3, 12.8], "r²SCAN+rVV10": [0.53, 0.53, 11.5, 12.3, 12.8], "optB88-vdW": [0.66, 0.66, 10.1, 11.2, 11.9], "RPBE": [-0.25, 0.0, 13.0, 13.1, 13.1], "log10_prefactor": 17.0}, {"step": "TiBr4* → TiBr3* + Br*", "values": "as above"}], "SiCl4*": [{"step": "SiCl4* → SiCl4(g)", "rev-vdW-DF2": [0.35, 0.35, 12.5, 13.0, 13.1], "r²SCAN+rVV10": [0.36, 0.36, 12.5, 12.9, 13.1], "optB88-vdW": [0.46, 0.46, 11.4, 12.1, 12.5], "RPBE": [-0.19, 0.0, 13.0, 13.1, 13.1], "log10_prefactor": 16.1}, {"step": "SiCl4* → SiCl3* + Cl*", "values": "as above"}], "H2*": [{"step": "H2* → H2(g)", "rev-vdW-DF2": [0.05, 0.05, 11.1, 11.0, 11.0], "r²SCAN+rVV10": [0.04, 0.04, 11.2, 11.1, 11.0], "optB88-vdW": [0.06, 0.06, 11.0, 10.9, 10.9], "RPBE": [-0.01, 0.0, 11.7, 11.5, 11.4], "log10_prefactor": 11.5}, {"step": "H2* → 2 H*", "values": "as above"}, {"step": "H2* + Br* → HBr* + H*", "rev-vdW-DF2": [0.98, 1.41, -5.0, -2.5, -0.7], "r²SCAN+rVV10": [0.97, 1.47, -5.6, -3.0, -1.1], "optB88-vdW": [0.99, 1.44, -5.3, -2.8, -1.0], "RPBE": [0.85, 1.48, -5.7, -3.1, -1.2], "bonds_at_the_saddle": "H–H 0.88 Å, H–Br 1.86 Å", "log10_prefactor": 9.9}]}, "the_precursor_alone": {"about": "One dose and purge of the precursor on the clean face at 400 °C, in rev-vdW-DF2's simulation.", "gases_given_off_less_taken_up_per_nm2": {"TiBr4(g)": -1.8, "TiBr3(g)": 1.2, "SiBr2(g)": 0.012}, "left_on_each_nm2": {"Si*": 3.8, "Br*": 3.5, "TiBr*": 0.15}, "one_of_its_routes": "TiBr4(g) → TiBr3(g) + Br*", "steps": [{"step": "TiBr4(g) → TiBr4*", "values": "as above"}, {"step": "TiBr4* → TiBr3* + Br*", "values": "as above"}, {"step": "TiBr3* → TiBr3(g)", "rev-vdW-DF2": [2.66, 2.66, -8.8, -4.1, -0.8], "r²SCAN+rVV10": [2.61, 2.61, -8.3, -3.6, -0.4], "optB88-vdW": [2.64, 2.64, -8.6, -3.9, -0.7], "RPBE": [1.04, 1.04, 8.5, 10.2, 11.4], "log10_prefactor": 19.3}]}, "by_thermodynamics": {"about": "Each reactant's most favourable overall reaction by itself or with the film, whatever its rate, among the calculated solids and this network's gases, by rev-vdW-DF2's free energy at 300 °C.", "TiBr4": "none", "SiCl4": {"reaction": "TiSi2(s) + SiCl4(g) → 3 Si(s) + TiCl4(g)", "electronic energy, and free energy at 200, 300 and 400 °C with each gas at 1 bar, in eV": {"rev-vdW-DF2": [-0.27, -0.35, -0.36, -0.38], "r²SCAN+rVV10": [-0.23, -0.3, -0.32, -0.34], "optB88-vdW": [-0.7, -0.78, -0.79, -0.81], "RPBE": [-0.36, -0.43, -0.45, -0.47]}, "agreement": "The functionals agree on the sign at 300 °C, where they differ by up to 0.47 eV, or 98% of its mean size."}, "H2": "none"}, "decomposition_in_the_gas": {"method": "Single points in Gaussian bases in our DFT code, on PBE0-D3(BJ) structures, for the single steps that a search with the learned potential OrbMol-v2 found likeliest. Saddles have transition-state theory's rates, and bonds that break without one a ceiling, from rejoining at every collision. The rates are for 10 Pa of the vapour in 100 Pa of N2, and are forward ones alone, so less is lost where the products rejoin. Surfaces, chains and routes of several steps aren't counted, and can be far faster. Against 5 measured rates of silanes' and aluminium alkyls' eliminations at high pressure, the rates were off by a mean factor of 18.1 in ωB97M-V, 19.8 in PBE0-D3(BJ) and 86.0 in r²SCAN-D4. As free-energy barriers, in ωB97M-V, 8 differences between them of over 0.2 eV (0.68 on average) were 29% off, and 100% had the right sign. So ωB97M-V missed our pass mark (tenfold, with differences under 50% off and 85% right in sign). No transition metal's rate was checked, nor the slowing at low pressure. These rates aren't in the simulation.", "TiBr4": {"fastest_at_400_°C": "TiBr4 → TiBr3 + Br", "doubts": ["Some of these results are doubtful; see the notes after them."], "log10 of a ceiling on the calculated channels' forward rate per second at 200, 300 and 400 °C": {"ωB97M-V": [-13.8, -9.1, -5.9], "PBE0-D3(BJ)": [-16.9, -11.6, -7.9], "r²SCAN-D4": [-20.5, -14.4, -10.3], "ωB97M(2)": [-18.9, -13.2, -9.3], "CCSD(T)": [-18.2, -12.6, -8.8]}, "notes_on_the_results": {"doubts": ["ωB97M-V's energy of TiBr4 → TiBr3 + Br is 44 kJ/mol below CCSD(T)'s 334 (both electronic), so the main value is unsure."]}}, "SiCl4": {"fastest_at_400_°C": "SiCl4 → SiCl3 + Cl", "log10 of a ceiling on the calculated channels' forward rate per second at 200, 300 and 400 °C": {"ωB97M-V": [-33.7, -25.2, -19.3], "PBE0-D3(BJ)": [-31.8, -23.6, -18.0], "r²SCAN-D4": [-31.6, -23.5, -17.9], "ωB97M(2)": [-33.3, -24.9, -19.1], "CCSD(T)": [-32.7, -24.4, -18.6]}}, "H2": {"fastest_at_400_°C": "H2 → 2 H", "log10 of a ceiling on the calculated channels' forward rate per second at 200, 300 and 400 °C": {"ωB97M-V": [-39.8, -31.6, -25.8], "PBE0-D3(BJ)": [-38.0, -30.1, -24.5], "r²SCAN-D4": [-39.4, -31.3, -25.6], "ωB97M(2)": [-39.8, -31.6, -25.8], "CCSD(T)": [-40.2, -31.9, -26.1]}}}}, "simulated_growth": {"about": "Simulated every 25 °C. Growth is the metal's atoms a nm² in the last cycle, and counts from 0.15. It's unlimited, as in chemical vapour deposition, if it's over 30 or if a dose of the precursor by itself still deposits over a quarter as much after 200 to 1,900 s of it, on the shared steps, which lack any traps or routes that this cycle's add. That deposit may then still be changing, by tenfold or more. What one reactant deposits otherwise is named at about that share, and etching is a net loss of the metal. Such rates assume an endless supply of gas. Self-limited growth needn't be saturated, since the cycle may clear the residues that stop a reactant by itself. A window is where growth is self-limited, the metal's share of the deposit is within 9 at.% of the film's, the precursor doesn't go on depositing with its residues, and no foreign solid is named. One is named only if it's favoured at the end of every dose (in unlimited growth, of the precursor's), among the elements and the incomplete set of compounds, nearly all binary, that were calculated. The face also has to hold over one atom a nm² of each of its foreign elements, even if only in whole ligands, so a solid may be favoured within a window too. Of several, the one that gains most for each of its atoms is named, though another may be more stable. All four functionals put every checked deposition from a halide, a carbonyl or RuO4 too far uphill, by about half of its enthalpy's mean size, so a lack of growth, or etching, may be false even where they agree.", "rev-vdW-DF2": {"outcomes": {"50 to 450 °C": "no growth of TiSi2", "475 to 575 °C": "etching", "600 to 650 °C": "etching; a dose converts or removes nearly all of the main solid within reach, so the amounts may depend on that assumed depth"}, "°C": [100, 150, 200, 250, 300, 350, 400], "Ti in a cycle": [0, 0, 0, 0, 0.0082, 0.021, 0.01], "Si in a cycle": [0, 0, 0, 0, 0.0054, 0.021, 0.01], "Ti from the precursor alone": [0.011, 0, 0, 0, -0.0072, -0.012, "etches all within reach"], "at_400_°C_where_the_cycles_give_no_growth": {"left_on_each_nm2": {"Si*": 3.7, "Br*": 1.8, "TiBr*": 0.16}, "most_limiting_step": "Br* + H* → HBr*, in the dose and purge of H2. Its barrier on the bare face is 1.78 eV. Made ten times faster both ways, it raises the growth a few cycles later from 0.01 to 0.093, the most of 15 tried that pile up no residue. Over the last 20 of 200 more cycles the mean growth is 0.08 with that haste, and 0.01 without."}}, "r²SCAN+rVV10": {"outcomes": {"50 to 400 °C": "no growth of TiSi2", "425 to 650 °C": "etching"}, "°C": [100, 150, 200, 250, 300, 350, 400], "Ti in a cycle": [0, 0, 0, -0.022, -0.011, -0.044, -0.096], "Si in a cycle": [0, 0, 0, 0, -0.023, -0.088, -0.19], "Ti from the precursor alone": [0, 0.012, 0, -0.019, -0.022, "etches all within reach", "etches all within reach"], "still_changing_in_the_last_cycle": "275 to 300 °C", "at_400_°C_where_the_cycles_give_no_growth": {"left_on_each_nm2": {"Si*": 11, "Br*": 4.0, "SiBr*": 0.47}}}, "optB88-vdW": {"outcomes": {"50 to 400 °C": "no growth of TiSi2", "425 to 500 °C": "etching", "525 to 650 °C": "etching; a dose converts or removes nearly all of the main solid within reach, so the amounts may depend on that assumed depth"}, "°C": [100, 150, 200, 250, 300, 350, 400], "Ti in a cycle": [0, 0, 0, 0, 0, -0.011, -0.14], "Si in a cycle": [0, 0, 0, 0, 0, -0.023, -0.28], "Ti from the precursor alone": [0, 0, 0, 0, -0.012, "etches all within reach", "etches all within reach"], "at_400_°C_where_the_cycles_give_no_growth": {"left_on_each_nm2": {"Si*": 4.2, "Br*": 1.4}}}, "RPBE": {"outcomes": {"50 to 650 °C": "no growth of TiSi2"}, "°C": [100, 150, 200, 250, 300, 350, 400], "Ti in a cycle": [0, 0, 0, 0, 0, 0, 0], "Si in a cycle": [0, 0, 0, 0, 0, 0, 0], "Ti from the precursor alone": [0, 0, 0, 0, 0, 0, 0], "at_400_°C_where_the_cycles_give_no_growth": {"left_on_each_nm2": {"Si*": 3.8}, "most_limiting_step": "TiBr4* → TiBr3* + Br*, in the dose and purge of TiBr4. Its barrier on the bare face is 0.31 eV. Made ten times faster both ways, it raises the growth a few cycles later from 0.00018 to 0.0012, the most of 5 tried that pile up no residue. Over the last 20 of 200 more cycles the mean growth is 0.0012 with that haste, and 0.00018 without."}}, "rev-vdW-DF2, if every adsorbate crowds every other": {"50 to 400 °C": "no growth of TiSi2", "425 to 650 °C": "etching"}, "rev-vdW-DF2, if a metal atom can join or leave the film with one halogen, as at a kink": {"50 to 450 °C": "no growth of TiSi2", "475 to 575 °C": "etching", "600 to 650 °C": "etching; a dose converts or removes nearly all of the main solid within reach, so the amounts may depend on that assumed depth"}}, "one_simulated_cycle": {"about": "Cycle 72 of rev-vdW-DF2's simulation at 400 °C, on each nm². Only the largest amounts are given.", "doses": [{"dose": "TiBr4", "gases_given_off_less_taken_up": {"TiBr4(g)": -1.5, "TiBr3(g)": 1.4}, "left_after_its_purge": {"Si*": 3.7, "Br*": 3.4, "TiBr*": 0.31}, "change_in_solids": {"TiSi(s)": -0.094, "TiSi2(s)": 0.059}}, {"dose": "SiCl4", "gases_given_off_less_taken_up": {"TiBr4(g)": 0.053, "SiCl4(g)": -0.014, "TiBr3(g)": 0.0068}, "left_after_its_purge": {"Si*": 3.7, "Br*": 3.2, "TiBr*": 0.24}, "change_in_solids": {"TiSi2(s)": 0.052, "TiSi(s)": -0.033}}, {"dose": "H2", "gases_given_off_less_taken_up": {"HBr(g)": 1.5, "H2(g)": -0.76, "HCl(g)": 0.05}, "left_after_its_purge": {"Si*": 3.7, "Br*": 1.8, "TiBr*": 0.16}, "change_in_solids": {"TiSi(s)": 0.14, "TiSi2(s)": -0.11}}]}, "simulated_window_up_to_400_°C": {"rev-vdW-DF2": "none", "r²SCAN+rVV10": "none", "optB88-vdW": "none", "RPBE": "none", "agreement": "No functional has one.", "rev-vdW-DF2, if every adsorbate crowds every other": "none", "rev-vdW-DF2, if a metal atom can join or leave the film with one halogen, as at a kink": "none"}}